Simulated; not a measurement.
{"formula": "Cs3ZnH5", "space_group": "I4/mcm", "property": "quasiparticle band gap", "method": {"name": "G₀W₀ from r²SCAN, without phonons or spin–orbit coupling, but for the values that name the coupling", "program": "dft", "known_error": "In our tests on 44 semiconductors without heavy atoms, none an oxide, G₀W₀ from r²SCAN missed the measured band gap by 0.15 eV on average, and was more often too wide."}, "notes": ["For the gap with spin–orbit coupling, each band edge is moved as the coupling moves it in r²SCAN.", "Excitons absorb light below this gap: by some tens of meV in a covalent semiconductor, by up to several tenths of an eV in an oxide, and by 1 to 4 eV where molecular ions or separate groups, such as NO₂⁻ or VO₄³⁻, hold them.", "The DFT code gives the quasiparticle levels, and our own scripts extrapolate them in plane waves and k-points and interpolate them onto a denser mesh of k-points."], "structure": {"cell": {"a": 8.246, "c": 12.206}, "sites": [["Cs", "4a", 0, 0, 0.25], ["Cs", "8h", 0.1781, 0.6781, 0], ["Zn", "4b", 0, 0.5, 0.25], ["H", "4c", 0, 0, 0], ["H", "16l", 0.1149, 0.6149, 0.3297]], "relaxed_in": "r²SCAN", "starting_structure": "a calculated one from the Materials Project"}, "values": {"band_gap_eV": 5.04, "gap_type": "direct", "valence_top_at": "Γ", "conduction_bottom_at": "Γ", "least_direct_gap_eV": 5.04, "numerical_error_eV": 0.06, "quasiparticle_weight_at_valence_top": 0.78, "quasiparticle_weight_at_conduction_bottom": 0.84, "gap_between_the_same_states_in_r²SCAN_eV": 3.12, "gap_between_the_same_states_with_bare_exchange_eV": 9.8, "band_gap_with_spin_orbit_eV": 5.04, "least_direct_gap_with_spin_orbit_eV": 5.04}, "ground_state": {"method": "r²SCAN", "program": "dft", "energy_above_hull_meV_per_atom": 0, "band_gap_eV": 3.12, "magnetic_order": "none"}, "notes_on_the_results": {"notes": ["On 16 k-points, with the screening and the empty bands cut off at 100 eV, G₀W₀'s gap is an unconverged 4.85 eV. Extrapolating the mesh, from 8 and 16 points, changes that by +0.01 eV. Extrapolating the basis, by runs with harder PAW files and cutoffs of up to 260 eV on a coarser mesh, and by a remainder that is fitted to higher cutoffs in small cells, changes it by +0.18 eV. The numerical error is about ±0.06 eV, mostly from the basis.", "Spin–orbit coupling changes r²SCAN's gap by under 0.02 eV."]}, "run_times": {"this_property": ["G₀W₀@r²SCAN quasiparticle energies with their ground state, 4 runs (18 atoms): from 17 s (1 k-point, 986 bands, 100 eV screening cutoff) to 98 s (1 k-point, 2,049 bands, 165 eV screening cutoff) on 4 vCPUs (Intel Xeon), summing to 3.5 min.", "G₀W₀@r²SCAN quasiparticle energies with their ground state, 2 runs (18 atoms): 24 s (16 k-points, 986 bands, 100 eV screening cutoff) and 61 s (1 k-point, 4,003 bands, 260 eV screening cutoff) on 16 vCPUs (Intel Xeon).", "r²SCAN single point with band energies (18 atoms, 3×3×3 k-mesh, bands at 2 k-points): 10 s on 4 vCPUs (Intel Xeon).", "r²SCAN+SOC single point with band energies (18 atoms, 3×3×3 k-mesh, with a search for the band edges over many further k-points): 13 s on 16 vCPUs (Intel Xeon).", "Together these used 41 vCPU-minutes."]}}